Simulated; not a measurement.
{"formula": "In2S3", "space_group": "R-3", "property": "orbital make-up of the electronic states", "method": {"name": "r²SCAN, with Löwdin's projections of the states", "program": "our DFT code", "known_error": "In our tests on 61 crystals, our DFT code and VASP agreed within 0.05 eV on a centre and 1 point on a share nine times in ten, but another choice of orbitals often changes a share by 10 to 60% of itself, and typically moves a centre by 0.1 eV, or by 0.3 for an early metal's d and 0.7 for a metal's p."}, "notes": ["Our DFT code projects the states on free atoms' orbitals, made orthogonal by Löwdin's method, and our own script averages over energy, so counts and shares are approximate.", "A shell's centre is the mean energy of the middle 80% of its filled states, over all its element's atoms, and its marks are the means around their 10% and 90% points. Its count includes its share of the bonds, so a formally empty shell has one too.", "Energies are from the valence-band top, and states are counted down to −17 eV. A shell may have gaps between its marks, so its centre is a mean and needn't be a level. Weight in a distant band can pull a mark far out, and the centre too.", "The shares of the highest filled and the lowest empty state are means over any states that are degenerate with them. Those within 0.3 eV can differ, since a flatter band nearby can outweigh that state.", "The rest of the states lies in shells that aren't named, such as most elements' outer s, or in no orbital, as between the atoms.", "These states are calculated without spin–orbit coupling, which would split In 5p."], "values": {"filled_shells": {"In 5s": {"electrons_per_atom": 0.9, "centre_eV": -5.65, "lower_mark_eV": -12.4, "upper_mark_eV": -2.9}, "In 5p": {"electrons_per_atom": 1.5, "centre_eV": null, "lower_mark_eV": null, "upper_mark_eV": -1.4}, "S 3p": {"electrons_per_atom": 4.7, "centre_eV": -1.91, "lower_mark_eV": -4.9, "upper_mark_eV": -0.3}}, "shares_within_0.3_eV_of_the_valence_band_top_percent": {"S 3p": 97, "In 5p": 1, "the rest": 2}, "shares_within_0.3_eV_of_the_conduction_band_bottom_percent": {"In 5s": 55, "S 3p": 17, "In 5p": 4, "the rest": 23}, "shares_of_the_highest_filled_state_percent": {"S 3p": 98, "the rest": 2}, "shares_of_the_lowest_empty_state_percent": {"In 5s": 62, "S 3p": 8, "In 5p": 4, "the rest": 26}}, "structure": {"cell": {"a": 6.56, "c": 18.599}, "sites": [["In", "3a", 0, 0, 0], ["In", "3b", 0, 0, 0.5], ["In", "6c", 0, 0, 0.1847], ["S", "18f", 0.0136, 0.3612, 0.7557]], "relaxed_in": "r²SCAN", "starting_structure": "a calculated one from the Open Quantum Materials Database"}, "ground_state": {"method": "r²SCAN", "program": "our DFT code", "energy_above_hull_meV_per_atom": 43, "magnetic_order": "none"}, "notes_on_the_results": {"notes": ["Part of In 5p lies far down, among the s bands, which pull its lower mark down to −12.5 eV, and can pull its centre too, which comes out at −5.72 eV, so neither is given as a value.", "The remaining notes are on the crystal's structure and ground state.", "The crystal lies 43 meV per atom above another structure of this formula, a measured one (COD 4000813) in space group I4_1/amd.", "At its size, the gap in r²SCAN is typically 20 to 40% too narrow, by our tests, and can be under half the real one."]}, "run_times": {"this_property": ["Our DFT code, r²SCAN single point with density of states (10 atoms, 5×5×5 k-mesh, 10×10×10 k-mesh for the density of states): 29 s on 16 vCPUs (Intel Xeon)."]}}